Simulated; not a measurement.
{"formula": "RbLi2RuCl8", "space_group": "P-1", "property": "magnetic ground state among collinear orders", "method": {"name": "r²SCAN+rVV10", "program": "dft", "known_error": "On insulators without a U in our tests, it told rightly whether a magnet has a net moment or is an antiferromagnet in 124 of 135, missed measured ordered moments by 0.4 μB on average, and gave an order to 9 of 22 that really have none. Its competing phases and elements may have used any of our builds. Put on one zero, their energies agreed within 0.13 meV per atom in nine of ten, but about one magnetic run in fifty ended in another state."}, "notes": ["The moments are spins alone, and a site's is that within a sphere whose radius is about 0.4 of its atom's shortest bond. That holds only a third to three quarters of a 4d or 5d ion's spin.", "A label such as Cl1 counts that element's sites, in the structure's order.", "Without a U, the gap in r²SCAN+rVV10 of a compound with moments on an open d shell can be several times too narrow."], "caution": "Some of these results are doubtful; see the notes after them.", "structure": {"cell": {"a": 5.934, "b": 6.735, "c": 8.016, "alpha": 105.07, "beta": 98.88, "gamma": 89.5}, "sites": [["Rb", "1a", 0, 0, 0], ["Li", "2i", 0.4744, 0.5119, 0.1809], ["Ru", "1g", 0, 0.5, 0.5], ["Cl", "2i", 0.0656, 0.5226, 0.2245], ["Cl", "2i", 0.2054, 0.7999, 0.6282], ["Cl", "2i", 0.322, 0.31, 0.5281], ["Cl", "2i", 0.511, 0.77, 0.0491]], "relaxed_in": "r²SCAN+rVV10", "starting_structure": "a calculated one from the Alexandria database"}, "values": {"magnetic_order": "antiferromagnetic", "kind_of_order_is_decided_in_this_method": true, "net_moment_μB_per_formula_unit": 0.0, "site_moments_μB": {"Ru": [1.69, -1.69], "Cl1": [0.04, -0.04], "Cl2": [0.14, -0.14], "Cl3": [0.08, -0.08]}, "list_of_orders": [{"order": "the ground state's order (spins opposed in all of the Ru–Ru pairs at 5.93 Å, all at 6.74 Å and none at 8.02 Å)", "energy_meV_per_magnetic_atom": -18.4}, {"order": "spins opposed in all of the Ru–Ru pairs at 5.93 Å, all at 6.74 Å and all at 8.02 Å", "energy_meV_per_magnetic_atom": -16.2}, {"order": "spins opposed in all of the Ru–Ru pairs at 5.93 Å, none at 6.74 Å and none at 8.02 Å", "energy_meV_per_magnetic_atom": -14.9}, {"order": "spins opposed in all of the Ru–Ru pairs at 5.93 Å, none at 6.74 Å and all at 8.02 Å", "energy_meV_per_magnetic_atom": -13.2}, {"order": "parallel spins", "energy_meV_per_magnetic_atom": 0}]}, "ground_state": {"method": "r²SCAN+rVV10", "program": "dft", "energy_above_hull_meV_per_atom": 88}, "notes_on_the_results": {"notes": ["By their coarse meshes of k-points, the list's energies can be several meV off.", "Started from a learned potential's guess instead, DFT relaxes the crystal into another form, with space group P-1 and 24.08 Å³ per atom, which is 10 meV per atom lower, and which the energy above the hull doesn't count. That form is antiferromagnetic, with moments of up to 1.69 μB within atomic spheres.", "Spins are opposed in all of the Ru–Ru pairs at 5.93 Å and in all at 6.74 Å. The spins form alternating (1 −1 0) layers, 4.4 Å apart.", "This is the lowest state found from nine collinear starts. The list's distances and energies, per Ru, are from rougher runs with fewer k-points, on the structure relaxed from parallel spins. With the full k-points, and relaxed only where that promised a gain, this state lies 18.4 meV per Ru below parallel spins. Relaxing this order promised next to no gain, so its structure is the one to which the parallel start relaxed. The list leaves out further states, from −5.0 up.", "The ground state leaves out spin–orbit coupling, which is strong on Ru, and can change or remove the moments, and with them the order and any gap."]}}